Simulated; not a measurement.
{"formula": "Zn4Si2O7(OH)2·H2O", "space_group": "Imm2", "property": "relaxed structure and ground state", "method": {"name": "PBE", "program": "dft", "in_general": "The crystal is relaxed with density functional theory in a plane-wave PAW code, using PBE, a GGA functional, with spin. DFT starts from a learned potential's guess (PET-MAD or PET-OMat) where that lies near the starting structure, and from the starting structure too where the guess goes far. A few collinear magnetic orders are tried wherever a moment survives, and the relaxation keeps the starting symmetry unless such an order lowers it. All this is at 0 K, for perfectly ordered crystals, without zero-point energy, spin–orbit coupling, a Hubbard U or long-range dispersion forces."}, "notes": ["Its formula, as written here, counts as 2 formula units."], "values": {"volume_Å3_per_atom": 11.96, "density_g_per_cm3": 3.34, "formation_energy_eV_per_atom": -1.72, "band_gap_eV": 3.19, "least_direct_gap_eV": 3.37, "magnetic_order": "none"}, "structure": {"cell": {"a": 8.538, "b": 10.846, "c": 5.166}, "sites": [["Zn", "8e", 0.2024, 0.163, 0], ["H", "4c", 0.3755, 0, 0.1701], ["H", "4c", 0.4117, 0, 0.6473], ["Si", "4d", 0, 0.1466, 0.5067], ["O", "2a", 0, 0, 0.5889], ["O", "2b", 0, 0.5, 0.0265], ["O", "4c", 0.3027, 0, 0.0244], ["O", "4d", 0, 0.1669, 0.1928], ["O", "8e", 0.1592, 0.2058, 0.6348]], "relaxed_in": "PBE", "starting_structure": "a measured one from the Crystallography Open Database", "before_relaxation": {"space_group": "Imm2", "cell": {"a": 8.367, "b": 10.73, "c": 5.115}, "sites": [["Zn", "8e", 0.2047, 0.1613, 0], ["H", "4c", 0.374, 0, 0.1904], ["H", "4c", 0.4256, 0, 0.6432], ["Si", "4d", 0, 0.1465, 0.5076], ["O", "2a", 0, 0, 0.5912], ["O", "2b", 0, 0.5, 0.0195], ["O", "4c", 0.305, 0, 0.041], ["O", "4d", 0, 0.1669, 0.1938], ["O", "8e", 0.1602, 0.2055, 0.6362]]}}, "measured": ["Measured at an unlisted temperature: a = 8.367 Å, b = 10.730 Å and c = 5.115 Å (Zeitschrift für Kristallographie, 1977; COD 9008269). The relaxed volume is 4.2% larger. In the measured cell, the relaxed fractional coordinates put every atom within 0.13 Å of its measured place."], "notes_on_the_results": {"notes": ["Relaxed Zn₄Si₂O₇(OH)₂·H₂O (its formula unit is taken as Zn₂H₂SiO₅): space group Imm2, 20 atoms in the primitive cell, 11.96 Å³ per atom, 3.34 g/cm³", "Neighbours: Zn has 4 O (1 at 1.97, 2 at 1.98 and 1 at 1.99 Å) [ZnO₄ tetrahedron]. H1 and H2 have 1 O at 0.98 Å, and face 1 O at 2.13 to 2.16 Å (O–H···O 155 to 170°). Si has 4 O (3 at 1.64 and 1 at 1.65 Å) [SiO₄ tetrahedron, angles 106 to 113°]. O1 has 2 Si at 1.65 Å (150° apart). O2 has 2 H at 0.98 Å (101° apart). O3 has 1 H at 0.98 Å and 2 Zn at 1.97 Å (Zn–O–Zn 128°). O4 and O5 have 1 Si at 1.64 Å and 2 Zn at 1.98 to 1.99 Å. The shortest Zn–Si distance is 3.08 Å, Si–Si 3.18 Å and Zn–Zn 3.30 Å.", "Formation energy: −1.720 eV per atom, from hcp Zn (space group P6_3/mmc), H₂ molecules, Si (space group Fd-3m) and O₂ molecules.", "Magnetism: no moments survive from a start with parallel spins.", "Band gap (PBE): 3.19 eV, indirect, from a point near k = (0, 0.65, 0.41) to Γ. The least direct gap is 3.37 eV, at Γ. Here k is in the reciprocal axes of the conventional cell."]}, "run_times": {"this_calculation": ["PBE single point (20 atoms, 45 k-points, spin-polarised): 26 s on 4 vCPUs (Intel Xeon).", "PBE relaxation (20 atoms, 45 k-points, 11 steps): 2.0 min on 4 vCPUs (Intel Xeon).", "PBE relaxation (20 atoms, 192 k-points, 2 steps): 9 s on 16 vCPUs (AMD EPYC).", "PBE single point with band energies, 2 runs (20 atoms, 45 k-points): 10 s (bands at 19 k-points) and 19 s (bands at 55 k-points) on 4 vCPUs (AMD EPYC).", "Together these used 14 vCPU-minutes."]}}